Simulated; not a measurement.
{"formula": "DyWO4Cl", "space_group": "C2/m", "property": "refractive index and optical absorption", "method": {"name": "r²SCAN by independent particles, moved to HSE06's gap, without excitons, local fields, phonons or spin–orbit coupling", "program": "our DFT code"}, "notes": ["If p, d or f levels of W form a band edge, spin–orbit coupling mixes them, which can brighten a weak or forbidden transition, though not one that parity forbids, and can shrink the spread between polarisations. The 4f electrons of Dy are held in the core, so every transition from or to them is missing, and the real crystal can absorb light below these onsets.", "The onsets share the error of HSE06's gap. In our tests on 35 oxides of early transition metals to which it gave over 4 eV, HSE06's gap was always wider than the measured one, mostly an edge of absorption, by 1.0 eV on average.", "Coordinates of k are in the reciprocal axes of the conventional cell.", "The remaining notes are on the crystal's structure and ground state.", "Dy is calculated as trivalent, with its 4f electrons held in the core, so their moment and levels are left out. Its PAW file is pslibrary's, regenerated with an added f projector that was set by agreement with VASP.", "The gap in r²SCAN is usually too narrow, but the 4f levels that are left out, above all Pr's and Tb's, can really lie inside a wide gap, and make the real one narrower still.", "The ground state's values with spin–orbit coupling are our DFT code's without it, plus the changes that VASP finds in r²SCAN, since our DFT code can't add it with our PAW files that hold 4f electrons in the core."], "caution": "Some of these results are doubtful; see the notes after them.", "values": {"refractive_index_at_long_wavelengths": 1.89, "electronic_permittivity": 3.58, "refractive_index_at_589_nm": 1.93, "refractive_index_at_589_nm_by_polarisation": {"along b": 1.86, "at 4° from c": 1.96, "nearly perpendicular to the bc plane": 1.96}, "birefringence_at_long_wavelengths": 0.098, "birefringence_at_589_nm": 0.106, "abbe_number": 36, "onset_of_direct_absorption_at_1_per_μm_eV": 5.15, "onset_above_band_gap_eV": 0.67, "onset_of_direct_absorption_at_10_per_μm_eV": 5.82, "direct_absorption_at_589_nm_per_μm": 0, "efficiency_of_an_ideal_solar_cell_0.5_μm_thick_by_direct_absorption_percent": 0.0}, "structure": {"cell": {"a": 10.259, "b": 7.243, "c": 6.844, "beta": 107.53}, "sites": [["Dy", "4i", 0.2231, 0, 0.1132], ["W", "4i", 0.3631, 0, 0.733], ["O", "4i", 0.2968, 0, 0.4648], ["O", "4i", 0.4564, 0, 0.1948], ["O", "8j", 0.2005, 0.3095, 0.1552], ["Cl", "4i", 0.0095, 0, 0.7644]], "relaxed_in": "r²SCAN", "starting_structure": "a calculated one from the Materials Project"}, "ground_state": {"method": "r²SCAN", "program": "our DFT code", "energy_above_hull_meV_per_atom": 0, "magnetic_order_without_4f_moments": "none"}, "notes_on_the_results": {"notes": ["Every transition is moved up by 0.90 eV, which makes the least direct gap 4.86 eV, as in HSE06. The band gap in HSE06 is 4.48 eV, and without phonons nothing is absorbed between the two.", "The transition across r²SCAN's least direct gap, at a point near k = (0.03, 0, 0.11), is forbidden or nearly so: its Kane energy 2|p|²/m is under 0.01 eV. The first transition at that point whose mean Kane energy is 1 eV or more lies 1.56 eV higher.", "Some polarisation reaches 1 per μm at 5.08 eV, and at 5.22 eV all of them do, a spread of 0.14 eV. The first polarisation lies at 42° from a and the last at 14° from c, 79° apart.", "Up to 12 eV, the mean ε₂, smoothed, has peaks of 4.2 at 6.8 eV, 4.6 at 8.5 eV and 4.7 at 10.7 eV.", "Spin–orbit coupling, which is left out, narrows the least direct gap by an estimated 0.05 eV, and may move the onsets by as much."], "on_the_method": {"known_error": "We have no test with 4f electrons held in the core, and in our tests on 54 other crystals with direct gaps over 1.2 eV, it missed the refractive index measured below the gap by 3% on average."}}, "run_times": {"this_property": ["Our DFT code, HSE06 single point with band energies (14 atoms, 3×3×3 k-mesh, bands at 7 k-points): 93 s on 16 vCPUs (AMD EPYC).", "Our DFT code, r²SCAN single point with independent-particle optics, 2 runs (14 atoms, 72 k-points): 25 s (1 k-point for the optics, 47 empty bands) and 6.5 min (69 empty bands) on 4 vCPUs (AMD EPYC).", "Together these used 52 vCPU-minutes."]}}